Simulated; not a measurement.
{"formula": "PrMgNi4", "space_group": "F-43m", "property": "electric field gradients and quadrupole couplings", "method": {"name": "r²SCAN", "program": "our DFT code", "known_error": "In our tests on 74 crystals, none a known magnet or with a U, 83 quadrupole couplings lay typically 10% from the measured ones, but small ones can be far off, and in four salts with nearly degenerate d orbitals Fe's Mössbauer splittings were mostly 1.6 to 3 times too large."}, "notes": ["The gradients are for atoms at rest. Vzz is the tensor's principal value of largest size. A coupling is the size of eQVzz/h, for the isotope's tabulated quadrupole moment Q (Stone, IAEA, INDC(NDS)-0833, 2021).", "The gradient at Ni is less sure than the known error says. In our repeats of gradients over 0.3 × 10²¹ V/m² that passed our other checks, our DFT code's and VASP's sizes differed by over a quarter at 17 of 48 sites of Ni and 12 of 44 of Ir, against 4% of all others.", "The gradients are those of the magnetic state, whose order, uneven filling of the orbitals or slight distortion can give a site a gradient or an asymmetry that the structure's symmetry forbids. Where it makes a site's atoms differ, the largest is given. An NQR line leaves out the hyperfine field of that order, which would split it.", "In our tests on five metals of lanthanides with 4f in the core, each relaxed in both codes, our DFT code's and VASP's gradients at atoms other than the lanthanide and Pt differed by up to a quarter, and small ones and their asymmetries by more.", "Any hyperfine field from the 4f moments of Pr is left out.", "The remaining notes are on the crystal's structure and ground state.", "Pr is calculated as trivalent, with its 4f electrons held in the core, so their moment and levels are left out. Its PAW file is pslibrary's, regenerated with an added f projector that was set by agreement with VASP."], "caution": "The crystal's structure or ground state is in some doubt; see the notes after the results.", "values": {"sites": {"Pr": {"Vzz_1e21_V_per_m2": 0.0}, "Mg": {"Vzz_1e21_V_per_m2": 0.0}, "Ni": {"Vzz_1e21_V_per_m2": -1.57, "asymmetry": 0.0, "Vzz_axis": "along ⟨111⟩", "isotope": "61Ni", "quadrupole_coupling_size_MHz": 6.14, "highest_NQR_line_MHz": 3.07}}}, "structure": {"cell": {"a": 7.058}, "sites": [["Pr", "4a", 0, 0, 0], ["Mg", "4c", 0.25, 0.25, 0.25], ["Ni", "16e", 0.6231, 0.6231, 0.6231]], "relaxed_in": "r²SCAN", "starting_structure": "a calculated one from the Materials Project"}, "ground_state": {"method": "r²SCAN", "program": "our DFT code", "energy_above_hull_meV_per_atom": 0, "magnetic_order_without_4f_moments": "ferromagnetic", "kind_of_order_is_decided_in_this_method": false}, "notes_on_the_results": {"notes": ["Among the atoms of Ni, Vzz lies along 4 different directions.", "By Löwdin's projections, Ni's d orbitals hold 8.90 electrons, and dxy + dx²−y² − (dxz + dyz)/2 − dz² is +0.14, with z along the axis of Vzz. These counts move charge from anions to cations, so they compare only between sites with like neighbours, and to about 0.03 electron. A positive imbalance makes Vzz more positive, but uneven p orbitals, which aren't counted, often outweigh it.", "The remaining notes are on the crystal's structure and ground state.", "The magnetic order is undecided, since the lowest states are too close to rank with confidence. DFT often gives a metal weak moments, outside its 4f shells, that the real one lacks, so this one's may not be real."]}, "run_times": {"this_property": ["Our DFT code, r²SCAN single point with electric field gradients (6 atoms, 17×17×17 k-mesh, spin-polarised): 30 s on 16 vCPUs (AMD EPYC).", "Our DFT code, r²SCAN single point with electric field gradients (6 atoms, 13×13×13 k-mesh, spin-polarised): 83 s on 4 vCPUs (AMD EPYC).", "Our DFT code, r²SCAN single point (6 atoms, 1,024 k-points, spin-polarised): 49 s on 4 vCPUs (AMD EPYC).", "Together these used 17 vCPU-minutes."]}}